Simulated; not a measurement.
{"formula": "Be2InO2(PO4)", "space_group": "C2/c", "property": "Bader charges", "method": {"name": "r²SCAN, with Bader's analysis of the density", "program": "our DFT code", "known_error": "In our tests on over 100 crystals, our DFT code's and VASP's mean charges of an element differed by 0.01 e in the median, and by about 0.3 e at most, in perchlorates, where our DFT code's match a calculation with all the electrons."}, "notes": ["Sites are numbered by element in the order of the structure's list, and are given only where an element's atoms differ by 0.05 e or more.", "A Bader charge is not an oxidation state: in a salt it's usually smaller, and in an alloy it also counts how the atoms share the space.", "Our own script averages the atoms' charges, and gives any maximum of the density on a bond between two like atoms of a non-metal or metalloid to those atoms.", "The remaining notes are on the crystal's structure and ground state.", "The gap in r²SCAN is typically 20 to 30% too narrow, by our tests."], "structure": {"cell": {"a": 9.49, "b": 10.426, "c": 4.966, "beta": 114.64}, "sites": [["Be", "8f", 0.2259, 0.0786, 0.3629], ["In", "4e", 0, 0.8934, 0.25], ["P", "4e", 0, 0.299, 0.25], ["O", "8f", 0.1015, 0.3738, 0.522], ["O", "8f", 0.1064, 0.2099, 0.1581], ["O", "8f", 0.1635, 0.0289, 0.5988]], "relaxed_in": "r²SCAN", "starting_structure": "a calculated one from the Alexandria database"}, "values": {"mean_charges_e": {"Be": 1.77, "In": 2.01, "P": 3.89, "O": -1.57}, "charges_of_unlike_sites_e": {"O1": -1.62, "O2": -1.55, "O3": -1.54}, "mean_basin_volumes_Å3": {"Be": 1.4, "In": 12.5, "P": 2.8, "O": 15.6}}, "ground_state": {"method": "r²SCAN", "program": "our DFT code", "energy_above_hull_meV_per_atom": 81, "magnetic_order": "none"}, "run_times": {"this_property": ["Our DFT code, r²SCAN single point with Bader charges (20 atoms, 192 k-points): 13 s on 16 vCPUs (Intel Xeon)."]}}